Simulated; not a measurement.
{"formula": "Li6Ti2O7", "space_group": "P-1", "property": "Bader charges", "method": {"name": "r²SCAN, with Bader's analysis of the density", "program": "our DFT code", "known_error": "In our tests on over 100 crystals, our DFT code's and VASP's mean charges of an element differed by 0.01 e in the median, and by about 0.3 e at most, in perchlorates, where our DFT code's match a calculation with all the electrons."}, "notes": ["A Bader charge is not an oxidation state: in a salt it's usually smaller, and in an alloy it also counts how the atoms share the space.", "Our own script averages the atoms' charges, and gives any maximum of the density on a bond between two like atoms of a non-metal or metalloid to those atoms.", "The remaining notes are on the crystal's structure and ground state.", "In a wide-gap oxide of Ti, V, Nb, Ta, Mo or W, the gap in r²SCAN is typically 0 to 15% below the measured edge of absorption, by our tests."], "values": {"mean_charges_e": {"Li": 0.89, "Ti": 2.3, "O": -1.42}, "mean_basin_volumes_Å3": {"Li": 3.0, "Ti": 6.8, "O": 15.0}}, "structure": {"cell": {"a": 5.027, "b": 5.048, "c": 5.776, "alpha": 88.71, "beta": 73.49, "gamma": 78.3}, "sites": [["Li", "2i", 0.2528, 0.5761, 0.4298], ["Li", "2i", 0.2789, 0.1295, 0.1609], ["Li", "2i", 0.3097, 0.1479, 0.6842], ["Ti", "2i", 0.2497, 0.646, 0.9165], ["O", "1a", 0, 0, 0], ["O", "2i", 0.0094, 0.5061, 0.7648], ["O", "2i", 0.4731, 0.7621, 0.6416], ["O", "2i", 0.4807, 0.7225, 0.1235]], "relaxed_in": "r²SCAN", "starting_structure": "a calculated one from the Open Quantum Materials Database"}, "ground_state": {"method": "r²SCAN", "program": "our DFT code", "energy_above_hull_meV_per_atom": 0, "magnetic_order": "none"}, "run_times": {"this_property": ["Our DFT code, r²SCAN single point with Bader charges (15 atoms, 320 k-points): 24 s on 16 vCPUs (Intel Xeon)."]}}